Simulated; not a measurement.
{"formula": "C4H18B12", "space_group": "C2/c", "property": "spin–orbit splittings at the band edges", "method": {"name": "r²SCAN with spin–orbit coupling", "program": "dft", "known_error": "In our tests on 11 semiconductors with no atom heavier than tellurium, r²SCAN's split-off energies were typically 5% under the measured ones (in Carrier and Wei, arXiv:cond-mat/0403409), while its gaps are usually too narrow, and its spin splittings have had only one test against measurement (Sakano et al., arXiv:1205.3005)."}, "notes": ["The bands, and so the gap, were made self-consistent with spin–orbit coupling, with no atom moved.", "The crystal has an inversion, which with time reversal keeps every level twofold, so no band's spins are split.", "Coordinates of k are in the reciprocal axes of the conventional cell.", "The remaining notes are on the crystal's structure and ground state.", "In a crystal of molecules, the gap in r²SCAN+rVV10 was typically 35 to 45% narrower than by G₀W₀ in our tests."], "values": {"r²SCAN_gap_without_the_coupling_eV": 4.31, "r²SCAN_gap_with_the_coupling_eV": 4.31, "valence_top_at": "zone-boundary point k = (0.5, 0.5, 0)", "conduction_bottom_at": "near k = (0.67, 0, −0.17)", "valence_spin_splitting_meV": 0, "valence_spin_splitting_coefficient_α_eV_Å": 0, "conduction_spin_splitting_meV": 0, "conduction_spin_splitting_coefficient_α_eV_Å": 0}, "structure": {"cell": {"a": 14.534, "b": 7.452, "c": 11.58, "beta": 114.41}, "sites": [["C", "8f", 0.101, 0.0751, 0.3068], ["C", "8f", 0.1883, 0.0545, 0.8683], ["H", "8f", -0.0014, 0.1286, 0.6255], ["H", "8f", 0.0853, 0.4929, 0.1125], ["H", "8f", 0.1016, 0.2209, 0.5094], ["H", "8f", 0.0968, 0.4154, 0.8779], ["H", "8f", 0.1334, 0.1205, 0.1144], ["H", "8f", 0.2092, 0.0612, 0.9702], ["H", "8f", 0.1664, 0.1887, 0.8291], ["H", "8f", 0.2262, 0.3084, 0.3643], ["H", "8f", 0.254, -0.0103, 0.3537], ["B", "8f", 0.0005, 0.0118, 0.1739], ["B", "8f", 0.0544, 0.2354, 0.3985], ["B", "8f", 0.0564, 0.4543, 0.3202], ["B", "8f", 0.0568, 0.3971, 0.1729], ["B", "8f", 0.0835, 0.8277, 0.667], ["B", "8f", 0.1374, 0.2881, 0.3125]], "relaxed_in": "r²SCAN+rVV10", "starting_structure": "a measured one from the Crystallography Open Database"}, "ground_state": {"method": "r²SCAN+rVV10", "program": "dft", "energy_above_hull_meV_per_atom": 48, "magnetic_order": "none"}, "notes_on_the_results": {"notes": ["Without the coupling, neither edge is a threefold level that lies clear of the other bands, so no split-off energy is given.", "The remaining notes are on the crystal's structure and ground state.", "Its volume ends 8% smaller than in the measured structure from which it began. The calculation leaves out thermal and zero-point expansion."]}, "run_times": {"this_property": ["r²SCAN single point, 2 runs (68 atoms): 8 s (18 k-points) and 13 s (72 k-points) on 16 vCPUs (AMD EPYC).", "r²SCAN single point with band energies, 3 runs (68 atoms, 18 k-points): from 13 s (bands at 27 k-points) to 19 s (bands at 51 k-points) on 16 vCPUs (AMD EPYC), summing to 47 s.", "r²SCAN+SOC single point with band energies (68 atoms, 18 k-points, with a search for the band edges over many further k-points): 19 s on 16 vCPUs (AMD EPYC).", "Together these used 23 vCPU-minutes."]}}